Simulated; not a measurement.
{"material": "amorphous SiO₂/largely crystalline HfO₂ with an oxide layer of 50% Ge and 50% Ho", "family": "dipole layers between amorphous silica and largely crystalline hafnia", "design": {"dopant": "Ho", "codopant": "Ge", "share": 50}, "added_cations_1e14_per_cm2": {"Ge": 3.63, "Ho": 3.63}, "method": "Learned potentials made this structure. NEP89 quenched the two films, and PET-MAD relaxed them, and then, with every mass set to 25 u, melted the middle of the stack at 5000 K, held it at 3200 K for 4.5 ps, cooled it to 1400 K in 9 ps and then to 100 K, and relaxed it. r²SCAN in our DFT code at 500 eV (PAW, Γ point, dipole correction) then relaxed it for up to 12 steps, towards 0.12 eV/Å. Atoms tagged 0 stayed where the potentials put them, and those tagged 2 moved as one body. The undoped stacks' and crystalline oxides' values were calculated beforehand in our DFT code, with the same PAW files. A threshold shift is the vacuum step of a blank, which is the same stack with a layer of HfO₂, less this stack's. The learned potential is poor for open 4f shells, so it melted Y in place of Ho, and only the DFT relaxation tells the two apart. There Ho is trivalent, with its 4f electrons held in the core, so their levels are left out of the gap.", "check_against_measurements": "This method missed its check: for six elements, differences between mean shifts were 0.32 V off, where 0.25 was allowed and predicting no change gives 0.44. That supports a large change's direction, and not its size. The other quantities are unchecked. No measured shift was compared for Ge. No measured shift was compared for Ho.", "limits": "There is no silicon channel, gate metal or fixed charge, and the layer was put at the interface by hand. The potentials have no explicit long-range electrostatics. PET-MAD's energies favour large dipoles more than r²SCAN's do, so it probably exaggerates differences between layers. The slab's free faces can set its gap. The melt's height is fixed by an assumed volume for each oxide, which the added thickness mostly repeats.", "note": "This is one small glass. Its step scatters from glass to glass by 0.6 to 1.2 V, depending on the layer, so only the mean of many is a prediction. A state's shares are as our DFT code divides it among the atoms, and another division would give other shares.", "caution": "Some of these results are doubtful; see the notes after them.", "zero_of_the_shifts": "The blank only adds HfO₂ to HfO₂, which should shift nothing, yet its vacuum step lies 0.26 ± 0.05 V from that of the stack with no layer, for an unknown cause. So the zero of these shifts is unsure by about that much, and those from the blank were mostly more negative than the measured ones. This layer's mean shift is negative from the blank and positive from the stack with no layer, so the calculation doesn't show which way it moves a threshold.", "threshold_shift_of_all_cells_V": {"mean": -0.225, "standard_error": 0.069, "cells": 126, "mean_from_the_stack_with_no_layer": 0.033}, "r2SCAN": {"vacuum_step_hafnia_less_silica_eV": -2.136, "slab_gap_eV": 3.616, "highest_filled_state_shares": {"O": 0.95, "Si": 0.03, "Hf": 0.0, "Ho": 0.01, "Ge": 0.01}, "lowest_empty_state_shares": {"O": 0.42, "Si": 0.0, "Hf": 0.56, "Ho": 0.0, "Ge": 0.01}, "threshold_shift_V": 1.138, "largest_force_left_eV_per_angstrom": 0.088, "dopants": {"Ge": {"effective_coordination_number": 3.96, "oxygen_bond_angstrom": 1.747, "share_of_its_oxygens_on_Si": 0.2, "share_of_its_oxygens_on_Hf": 0.53}, "Ho": {"effective_coordination_number": 4.61, "oxygen_bond_angstrom": 2.184, "share_of_its_oxygens_on_Si": 0.35, "share_of_its_oxygens_on_Hf": 0.47}}, "Si_O_Si_bridges": 44, "oxygens_on_one_Si": 8, "O_O_bonds": 0}, "structure_from_the_learned_potentials": {"cell_angstrom": [10.5, 10.5, 29.0], "elements": "O O Si Si Si Si O Si O O O Si O O O O O O O O Si Si Si Si O O O O O O O Si O O O O O O Si O Si O O O Si Si Si Si O O Si Si Si O O O Si O O O O O O Si Si Si O O O O O O Hf O O O Hf O Hf O O Hf Hf O Hf O O O O Hf O Hf Hf O O O O O O O O O O O O O O O O Hf O O Hf Hf O Hf O O O O Hf Hf Hf O Hf Hf Hf Hf O O O O O O Hf O O O O Hf Hf O O Hf Ho O Ho Ge O Ge O Ho O Ge O Ho O O O O O Ge O O O O", "tags": "0100001111100111010100100100001000100110110110111110111110110001001100001121112222212221222111221122212121111112122221121212122112112221121121211111111111111111111111", "positions_angstrom": [[1.488, 1.186, 6.846], [3.67, 1.386, 9.926], [5.208, 3.607, 6.19], [2.001, 6.512, 8.411], [0.108, 1.765, 7.54], [2.524, 10.424, 6.62], [0.561, 1.053, 14.478], [6.614, 0.555, 12.052], [3.687, 3.496, 11.604], [5.716, 1.78, 11.492], [8.217, 4.795, 14.385], [10.142, 4.735, 7.84], [2.964, 9.984, 8.139], [8.847, 8.062, 10.628], [4.778, 9.487, 9.965], [7.449, 1.026, 13.343], [0.076, 7.246, 5.046], [7.116, 7.156, 13.646], [6.92, 10.474, 6.058], [5.53, 9.904, 12.536], [5.449, 0.636, 6.392], [6.545, 5.991, 6.331], [4.141, 5.02, 11.517], [3.738, 6.014, 6.055], [5.057, 3.62, 7.806], [6.758, 3.807, 9.681], [7.717, 6.801, 5.575], [5.443, 2.107, 5.713], [2.614, 6.814, 5.222], [1.752, 9.341, 5.688], [2.237, 7.275, 9.784], [5.653, 4.68, 8.869], [9.348, 0.839, 7.031], [1.266, 7.563, 7.414], [5.504, 7.541, 11.543], [9.539, 5.99, 7.019], [3.376, 6.123, 7.64], [0.825, 8.004, 11.877], [8.269, 3.708, 10.232], [9.103, 8.836, 6.161], [4.758, 8.972, 11.475], [0.456, 1.898, 9.099], [10.342, 3.314, 7.06], [9.795, 10.3, 9.83], [9.054, 4.786, 13.03], [9.23, 7.217, 5.975], [4.08, 1.927, 11.426], [5.634, 6.91, 13.038], [4.651, 5.29, 9.996], [9.196, 4.474, 9.141], [10.18, 1.282, 10.385], [4.172, 0.146, 9.017], [2.265, 7.427, 11.371], [8.808, 2.195, 10.48], [8.242, 4.394, 11.694], [10.308, 3.733, 13.268], [9.695, 7.741, 11.99], [7.96, 9.428, 8.255], [0.536, 1.089, 11.684], [7.396, 10.269, 10.843], [6.523, 4.466, 5.764], [3.907, 4.44, 5.627], [3.986, 0.092, 5.872], [8.421, 9.491, 9.849], [1.427, 7.761, 5.798], [8.323, 10.082, 6.829], [5.237, 5.316, 12.736], [0.433, 3.986, 18.478], [5.176, 6.732, 5.864], [1.083, 5.178, 8.451], [6.45, 5.825, 7.982], [5.37, 0.556, 8.012], [7.715, 4.326, 19.593], [1.955, 8.174, 19.71], [7.487, 4.234, 22.132], [8.984, 7.479, 15.63], [7.326, 1.092, 15.343], [7.336, 9.486, 19.052], [7.488, 8.015, 23.51], [0.492, 6.769, 21.929], [3.987, 4.24, 22.141], [5.738, 5.351, 22.415], [3.986, 8.018, 23.516], [8.02, 1.207, 17.612], [5.738, 0.107, 22.423], [0.487, 4.239, 22.141], [9.237, 1.47, 23.903], [6.388, 2.673, 19.683], [2.236, 1.474, 23.911], [3.987, 2.77, 23.534], [5.738, 1.472, 23.901], [0.534, 9.966, 19.454], [7.774, 7.866, 19.894], [3.388, 5.735, 17.832], [2.238, 9.167, 23.947], [2.237, 3.919, 23.954], [5.37, 0.244, 20.237], [9.304, 0.143, 20.373], [9.234, 3.915, 23.952], [0.49, 9.493, 22.131], [3.98, 1.521, 21.948], [2.929, 0.998, 15.802], [2.236, 6.724, 23.894], [8.989, 2.72, 19.746], [7.486, 1.517, 21.946], [9.28, 5.472, 20.337], [1.845, 5.203, 20.369], [3.629, 9.501, 17.754], [7.397, 6.399, 18.606], [5.178, 6.159, 18.592], [8.917, 2.273, 15.515], [3.975, 6.769, 21.93], [7.582, 0.925, 19.551], [0.489, 8.017, 23.516], [5.739, 9.162, 23.942], [2.237, 0.112, 22.428], [7.487, 9.489, 22.124], [2.324, 0.084, 20.312], [5.791, 5.082, 20.165], [3.986, 9.494, 22.131], [0.777, 3.053, 20.176], [0.487, 2.77, 23.535], [4.467, 2.094, 19.931], [9.238, 6.72, 23.883], [9.615, 2.558, 17.576], [9.237, 5.35, 22.415], [2.237, 5.357, 22.42], [3.753, 9.169, 19.687], [4.245, 1.931, 18.028], [5.74, 3.916, 23.953], [3.347, 3.746, 16.007], [2.64, 2.806, 20.084], [5.736, 6.722, 23.881], [0.489, 1.522, 21.948], [7.487, 2.768, 23.531], [0.907, 9.595, 17.436], [8.219, 4.071, 17.66], [9.236, 9.16, 23.941], [7.335, 9.614, 15.331], [0.626, 6.606, 19.742], [9.239, 0.106, 22.424], [3.167, 8.716, 11.854], [7.486, 6.763, 21.927], [1.726, 4.785, 17.099], [7.821, 5.679, 16.261], [5.634, 2.024, 15.597], [0.6, 7.729, 16.039], [8.098, 8.39, 14.414], [9.74, 8.196, 19.668], [2.443, 10.011, 16.554], [0.507, 3.384, 16.106], [3.992, 5.806, 15.321], [5.731, 5.94, 16.619], [10.431, 2.614, 14.597], [9.657, 6.262, 12.614], [1.699, 10.459, 13.063], [0.557, 6.416, 17.744], [3.362, 1.103, 12.568], [2.081, 9.07, 15.118], [0.461, 1.417, 18.75], [2.875, 6.019, 11.906], [4.075, 2.202, 16.338], [5.251, 7.844, 19.583], [1.811, 6.003, 15.501], [9.283, 8.825, 13.173], [4.572, 7.418, 14.097]]}, "structure_after_r2SCAN": {"cell_angstrom": [10.5, 10.5, 29.0], "elements": "O O Si Si Si Si O Si O O O Si O O O O O O O O Si Si Si Si O O O O O O O Si O O O O O O Si O Si O O O Si Si Si Si O O Si Si Si O O O Si O O O O O O Si Si Si O O O O O O Hf O O O Hf O Hf O O Hf Hf O Hf O O O O Hf O Hf Hf O O O O O O O O O O O O O O O O Hf O O Hf Hf O Hf O O O O Hf Hf Hf O Hf Hf Hf Hf O O O O O O Hf O O O O Hf Hf O O Hf Ho O Ho Ge O Ge O Ho O Ge O Ho O O O O O Ge O O O O", "tags": "0100001111100111010100100100001000100110110110111110111110110001001100001121112222212221222111221122212121111112122221121212122112112221121121211111111111111111111111", "positions_angstrom": [[1.488, 1.186, 6.846], [3.635, 1.364, 9.922], [5.208, 3.607, 6.19], [2.001, 6.512, 8.411], [0.108, 1.765, 7.54], [2.524, 10.424, 6.62], [0.28, 0.764, 14.323], [6.584, 0.501, 11.974], [3.601, 3.446, 11.576], [5.675, 1.74, 11.464], [8.352, 4.754, 14.314], [10.142, 4.735, 7.84], [2.964, 9.984, 8.139], [8.842, 8.02, 10.596], [4.753, 9.459, 9.947], [7.482, 0.933, 13.217], [0.076, 7.246, 5.046], [7.076, 6.992, 13.533], [6.92, 10.474, 6.058], [5.521, 9.844, 12.49], [5.449, 0.636, 6.392], [6.545, 5.991, 6.331], [4.059, 4.962, 11.481], [3.738, 6.014, 6.055], [5.057, 3.62, 7.806], [6.745, 3.779, 9.655], [7.717, 6.801, 5.575], [5.443, 2.107, 5.713], [2.614, 6.814, 5.222], [1.752, 9.341, 5.688], [2.246, 7.281, 9.776], [5.653, 4.68, 8.869], [9.348, 0.839, 7.031], [1.266, 7.563, 7.414], [5.433, 7.463, 11.511], [9.539, 5.99, 7.019], [3.376, 6.123, 7.64], [0.804, 8.023, 11.85], [8.256, 3.689, 10.198], [9.103, 8.836, 6.161], [4.735, 8.918, 11.442], [0.45, 1.888, 9.096], [10.342, 3.314, 7.06], [9.794, 10.279, 9.867], [9.098, 4.716, 12.919], [9.23, 7.217, 5.975], [4.039, 1.884, 11.424], [5.562, 6.826, 13.001], [4.626, 5.258, 9.993], [9.192, 4.469, 9.132], [10.183, 1.276, 10.384], [4.172, 0.146, 9.017], [2.234, 7.409, 11.361], [8.808, 2.186, 10.477], [8.182, 4.422, 11.633], [10.264, 3.554, 13.046], [9.687, 7.682, 11.95], [7.96, 9.428, 8.255], [0.586, 1.086, 11.652], [7.351, 10.221, 10.766], [6.523, 4.466, 5.764], [3.907, 4.44, 5.627], [3.986, 0.092, 5.872], [8.426, 9.461, 9.832], [1.427, 7.761, 5.798], [8.323, 10.082, 6.829], [5.116, 5.233, 12.741], [0.203, 3.792, 18.166], [5.176, 6.732, 5.864], [1.083, 5.178, 8.451], [6.45, 5.825, 7.982], [5.37, 0.556, 8.012], [7.469, 4.082, 19.283], [1.7, 7.928, 19.398], [7.246, 3.991, 21.779], [8.769, 7.417, 15.618], [7.132, 0.948, 15.193], [7.1, 9.287, 18.637], [7.247, 7.772, 23.158], [0.251, 6.525, 21.577], [3.746, 3.997, 21.789], [5.497, 5.108, 22.062], [3.745, 7.775, 23.164], [7.797, 1.025, 17.283], [5.497, -0.136, 22.071], [0.246, 3.996, 21.788], [8.996, 1.226, 23.551], [6.122, 2.436, 19.319], [1.995, 1.231, 23.558], [3.746, 2.527, 23.182], [5.497, 1.228, 23.549], [0.3, 9.722, 19.111], [7.498, 7.713, 19.571], [3.183, 5.555, 17.488], [1.997, 8.923, 23.595], [1.996, 3.676, 23.602], [5.143, -0.014, 19.911], [9.05, -0.111, 20.026], [8.993, 3.671, 23.6], [0.249, 9.25, 21.779], [3.739, 1.278, 21.595], [2.737, 0.686, 15.423], [1.995, 6.481, 23.542], [8.748, 2.478, 19.429], [7.245, 1.273, 21.593], [9.077, 5.184, 20.004], [1.601, 4.975, 20.028], [3.436, 9.207, 17.452], [7.17, 6.183, 18.347], [4.959, 5.928, 18.278], [8.714, 2.167, 15.248], [3.734, 6.526, 21.578], [7.343, 0.702, 19.212], [0.248, 7.773, 23.163], [5.498, 8.919, 23.59], [1.996, -0.131, 22.076], [7.246, 9.246, 21.772], [2.106, -0.152, 19.956], [5.528, 4.836, 19.845], [3.745, 9.25, 21.779], [0.548, 2.839, 19.844], [0.246, 2.526, 23.183], [4.213, 1.812, 19.557], [8.998, 6.476, 23.53], [9.421, 2.371, 17.257], [8.996, 5.107, 22.062], [1.996, 5.113, 22.067], [3.506, 8.877, 19.386], [4.002, 1.569, 17.664], [5.5, 3.673, 23.601], [3.156, 3.505, 15.738], [2.414, 2.592, 19.696], [5.495, 6.479, 23.529], [0.248, 1.278, 21.596], [7.246, 2.524, 23.179], [0.713, 9.314, 17.114], [8.009, 3.871, 17.374], [8.995, 8.916, 23.588], [7.061, 9.484, 15.139], [0.353, 6.352, 19.373], [8.998, -0.137, 22.072], [3.153, 8.676, 11.849], [7.245, 6.52, 21.575], [1.532, 4.555, 16.764], [7.656, 5.57, 16.106], [5.409, 1.842, 15.266], [0.424, 7.46, 15.643], [7.954, 8.282, 14.338], [9.481, 7.944, 19.346], [2.259, 9.721, 16.26], [0.377, 3.106, 15.83], [3.827, 5.569, 15.026], [5.547, 5.62, 16.343], [10.242, 2.366, 14.324], [9.761, 6.176, 12.524], [1.697, 10.379, 13.012], [0.341, 6.193, 17.371], [3.353, 1.06, 12.582], [1.928, 8.791, 14.816], [0.224, 1.174, 18.426], [2.802, 5.975, 11.884], [3.842, 1.932, 15.982], [5.06, 7.615, 19.298], [1.647, 5.742, 15.158], [9.23, 8.68, 13.18], [4.533, 7.335, 14.086]]}, "notes_on_the_results": {"known_limit": "Where our DFT code holds a lanthanide's 4f shell in the core, it uses pslibrary's PAW files with an added f projector. That projector was set by agreement with VASP, so a repeat in VASP isn't wholly independent. "}, "run_times": ["melt and quench of 2 cells with the learned potential PET-MAD, 64 runs (166 atoms): 2,345 to 5,804 s each on 4 vCPUs (AMD EPYC, Intel Xeon).", "r²SCAN relaxation in our DFT code, 127 runs (166 atoms): 104 to 1,293 s each on 16 vCPUs (AMD EPYC, Intel Xeon).", "HSE06 single point in our DFT code, 4 runs (166 atoms): 643 to 992 s each on 16 vCPUs (AMD EPYC)."]}